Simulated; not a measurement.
{"formula": "CaRuO4", "space_group": "Pbcn", "property": "phonon spectrum", "method": {"name": "harmonic phonons by finite displacements in r²SCAN", "program": "The DFT code for the forces and phonopy 4.13 for the interpolation, with our own scripts for the force constants and sums", "known_error": "In our tests of r²SCAN on magnetic insulators, mostly with a U, the highest optical frequency at Γ, without any longitudinal shift, was typically 1% from the measured one and at worst 35% (17 crystals), and the entropy, which lacks the spins' part, up to 22% too low (4)."}, "notes": ["The force constants are from frozen waves at 8 distinct wavevectors, on a superlattice that is at least 9 Å across.", "The LO–TO splitting is from Born charges and ε∞ found by perturbation theory with PBEsol+U, on the crystal as relaxed in PBEsol+U, with a U of 3.5 eV on Ru, so the longitudinal modes and the highest frequency are less sure than the rest.", "On a superlattice under 10 Å across the displacements may be off by 5% or more, since it has few of the long waves on which they rest.", "The sums over the modes are given whether or not the crystal survives to each temperature, and leave out anharmonicity, thermal expansion and the spins' part.", "An instability between the calculated wavevectors could be missed, as could a weak one to a uniform strain.", "The Debye temperature is that of a Debye spectrum with the same mean frequency, and can lie far from the usual one, which rests on the sound waves.", "The dispersion's lines are in the reciprocal axes of the conventional cell, and run from Γ up to the wave that doubles the primitive cell. A point with * is interpolated, which is least sure for the lowest branches, and can make a real mode imaginary. At ζ = 0 the longitudinal modes have their shift for that direction. On a superlattice under 10 Å across, a low mode with * can be off by half or more, as one was in our test of HfVGe.", "Wavevectors q are in the reciprocal axes of the conventional cell.", "The remaining notes are on the crystal's structure and ground state.", "r²SCAN can choose the wrong magnetic order, or give one to a crystal that really has none."], "caution": "The crystal's structure or ground state is in some doubt; see the notes after the results.", "values": {"has_imaginary_modes": false, "highest_frequency_cm-1": 829, "optical_frequencies_at_gamma_cm-1": [52, 57, 60, 69, 73, 74, 94, 100, 136, 153, 155, 157, 158, 173, 177, 180, 182, 190, 190, 198, 198, 198, 200, 217, 225, 236, 253, 268, 269, 270, 271, 277, 287, 307, 308, 317, 319, 324, 325, 337, 346, 390, 392, 415, 430, 435, 449, 455, 459, 470, 480, 487, 498, 623, 624, 672, 681, 688, 696, 699, 699, 699, 703, 713, 717, 771, 813, 823, 829], "frequencies_at_zone_boundary_cm-1": {"q = (0, 1/2, 0)": [22, 22, 38, 38, 65, 65, 69, 69, 80, 80, 125, 125, 140, 140, 160, 160, 163, 163, 184, 184, 194, 194, 202, 202, 211, 211, 228, 228, 245, 245, 263, 263, 278, 278, 280, 280, 308, 308, 319, 319, 324, 324, 343, 343, 391, 391, 422, 422, 457, 457, 464, 464, 471, 471, 495, 495, 623, 623, 676, 676, 696, 696, 701, 701, 708, 708, 717, 717, 815, 815, 827, 827], "q = (1/2, 1/2, 0)": [32, 32, 78, 78, 108, 108, 118, 118, 121, 121, 152, 152, 158, 158, 160, 160, 164, 164, 178, 178, 182, 182, 196, 196, 222, 222, 225, 225, 245, 245, 263, 263, 266, 266, 272, 272, 312, 312, 325, 325, 329, 329, 341, 341, 394, 394, 422, 422, 442, 442, 451, 451, 469, 469, 491, 491, 651, 651, 670, 670, 680, 680, 700, 700, 722, 722, 753, 753, 793, 793, 810, 810], "q = (0, 0, 1/2)": [48, 48, 76, 76, 108, 108, 118, 118, 152, 152, 157, 157, 158, 158, 170, 170, 175, 175, 180, 180, 195, 195, 198, 198, 222, 222, 229, 229, 260, 260, 270, 270, 275, 275, 288, 288, 293, 293, 301, 301, 349, 349, 350, 350, 386, 386, 406, 406, 436, 436, 449, 449, 484, 484, 486, 486, 670, 670, 680, 680, 685, 685, 696, 696, 725, 725, 730, 730, 791, 791, 801, 801], "q = (1/2, 0, 1/2)": [54, 54, 54, 54, 89, 89, 89, 89, 150, 150, 150, 150, 159, 159, 159, 159, 181, 181, 181, 181, 198, 198, 198, 198, 217, 217, 217, 217, 258, 258, 258, 258, 299, 299, 299, 299, 312, 312, 312, 312, 345, 345, 345, 345, 399, 399, 399, 399, 440, 440, 440, 440, 491, 491, 491, 491, 666, 666, 666, 666, 697, 697, 697, 697, 719, 719, 719, 719, 793, 793, 793, 793], "q = (1/2, 1/2, 1/2)": [55, 55, 55, 55, 87, 87, 87, 87, 149, 149, 149, 149, 162, 162, 162, 162, 181, 181, 181, 181, 197, 197, 197, 197, 219, 219, 219, 219, 256, 256, 256, 256, 300, 300, 300, 300, 312, 312, 312, 312, 346, 346, 346, 346, 399, 399, 399, 399, 440, 440, 440, 440, 491, 491, 491, 491, 666, 666, 666, 666, 698, 698, 698, 698, 719, 719, 719, 719, 794, 794, 794, 794], "q = (1/2, 0, 0)": [59, 59, 59, 59, 100, 100, 118, 118, 134, 134, 148, 148, 150, 150, 160, 160, 168, 168, 181, 181, 184, 184, 197, 197, 215, 215, 234, 234, 243, 243, 250, 250, 270, 270, 276, 276, 311, 311, 328, 328, 328, 328, 341, 341, 396, 396, 425, 425, 439, 439, 451, 451, 469, 469, 491, 491, 652, 652, 676, 676, 678, 678, 686, 686, 727, 727, 763, 763, 786, 786, 811, 811], "q = (0, 1/2, 1/2)": [60, 60, 60, 60, 117, 117, 117, 117, 153, 153, 153, 153, 161, 161, 161, 161, 184, 184, 184, 184, 194, 194, 194, 194, 225, 225, 225, 225, 263, 263, 263, 263, 282, 282, 282, 282, 297, 297, 297, 297, 350, 350, 350, 350, 396, 396, 396, 396, 443, 443, 443, 443, 485, 485, 485, 485, 676, 676, 676, 676, 690, 690, 690, 690, 727, 727, 727, 727, 797, 797, 797, 797]}, "dispersion_cm-1": {"(ζ, 0, 0)": {"ζ = 0": [0, 0, 0, 52, 57, 60, 69, 74, 94, 100, 128, 136, 153, 155, 157, 158, 173, 177, 182, 182, 190, 190, 198, 198, 198, 200, 217, 225, 236, 253, 269, 269, 270, 271, 277, 287, 307, 308, 317, 324, 325, 337, 346, 358, 392, 406, 415, 430, 435, 449, 455, 459, 470, 480, 487, 498, 624, 625, 672, 681, 688, 696, 699, 699, 703, 713, 717, 767, 771, 813, 823, 829], "ζ = 1/4*": [25, 46, 53, 81, 82, 85, 90, 102, 103, 107, 134, 140, 149, 153, 165, 167, 173, 174, 176, 183, 192, 192, 195, 198, 201, 214, 221, 224, 231, 248, 259, 266, 270, 273, 274, 282, 307, 316, 321, 323, 327, 338, 344, 348, 393, 401, 420, 433, 438, 438, 454, 455, 470, 474, 488, 495, 634, 640, 675, 681, 682, 686, 692, 692, 712, 722, 740, 769, 772, 809, 815, 820], "ζ = 1/2": [59, 59, 59, 59, 100, 100, 118, 118, 134, 134, 148, 148, 150, 150, 160, 160, 168, 168, 181, 181, 184, 184, 197, 197, 215, 215, 234, 234, 243, 243, 250, 250, 270, 270, 276, 276, 311, 311, 328, 328, 328, 328, 341, 341, 396, 396, 425, 425, 439, 439, 451, 451, 469, 469, 491, 491, 652, 652, 676, 676, 678, 678, 686, 686, 727, 727, 763, 763, 786, 786, 811, 811]}, "(0, ζ, 0)": {"ζ = 0": [0, 0, 0, 52, 57, 60, 69, 73, 74, 94, 100, 136, 153, 155, 157, 158, 173, 177, 180, 182, 190, 190, 197, 198, 200, 201, 217, 236, 249, 253, 268, 269, 270, 271, 277, 287, 307, 308, 317, 319, 324, 331, 337, 346, 390, 392, 415, 435, 449, 455, 459, 465, 470, 483, 487, 498, 623, 624, 672, 681, 696, 699, 699, 699, 703, 713, 714, 717, 813, 814, 823, 829], "ζ = 1/4*": [9, 19, 32, 42, 48, 66, 72, 75, 77, 91, 104, 138, 140, 149, 157, 167, 170, 171, 179, 181, 183, 191, 196, 202, 212, 216, 219, 225, 249, 251, 264, 266, 273, 275, 278, 285, 305, 313, 315, 320, 323, 329, 340, 345, 390, 392, 417, 430, 455, 456, 459, 466, 470, 477, 491, 498, 623, 624, 673, 679, 696, 697, 699, 702, 704, 712, 715, 717, 814, 815, 824, 828], "ζ = 1/2": [22, 22, 38, 38, 65, 65, 69, 69, 80, 80, 125, 125, 140, 140, 160, 160, 163, 163, 184, 184, 194, 194, 202, 202, 211, 211, 228, 228, 245, 245, 263, 263, 278, 278, 280, 280, 308, 308, 319, 319, 324, 324, 343, 343, 391, 391, 422, 422, 457, 457, 464, 464, 471, 471, 495, 495, 623, 623, 676, 676, 696, 696, 701, 701, 708, 708, 717, 717, 815, 815, 827, 827]}, "(0, 0, ζ)": {"ζ = 0": [0, 0, 0, 52, 57, 60, 73, 74, 94, 100, 114, 136, 153, 155, 157, 158, 173, 180, 182, 190, 190, 197, 198, 198, 200, 217, 225, 236, 241, 253, 268, 269, 270, 271, 277, 287, 307, 317, 319, 324, 325, 337, 343, 346, 390, 398, 415, 430, 435, 449, 455, 459, 470, 480, 487, 498, 623, 672, 681, 686, 688, 696, 699, 699, 699, 703, 717, 731, 771, 813, 823, 829], "ζ = 1/4*": [42, 48, 62, 65, 84, 93, 96, 97, 119, 135, 138, 147, 159, 165, 167, 169, 173, 177, 178, 180, 192, 194, 197, 199, 213, 224, 226, 229, 244, 258, 259, 269, 271, 274, 277, 292, 303, 312, 315, 316, 338, 342, 344, 352, 383, 390, 411, 430, 431, 440, 442, 464, 476, 477, 488, 492, 641, 671, 683, 686, 691, 692, 696, 697, 711, 715, 720, 732, 774, 803, 814, 818], "ζ = 1/2": [48, 48, 76, 76, 108, 108, 118, 118, 152, 152, 157, 157, 158, 158, 170, 170, 175, 175, 180, 180, 195, 195, 198, 198, 222, 222, 229, 229, 260, 260, 270, 270, 275, 275, 288, 288, 293, 293, 301, 301, 349, 349, 350, 350, 386, 386, 406, 406, 436, 436, 449, 449, 484, 484, 486, 486, 670, 670, 680, 680, 685, 685, 696, 696, 725, 725, 730, 730, 791, 791, 801, 801]}}, "density_of_states": {"bin_width_cm-1": 50, "percent_of_modes": [1, 8, 7, 15, 9, 10, 10, 4, 7, 7, 0, 0, 1, 9, 6, 3, 3]}, "mean_frequency_cm-1": 359, "mean_frequency_by_element_cm-1": {"Ca": 198, "Ru": 252, "O": 425}, "debye_temperature_of_the_mean_frequency_K": 688, "widest_gap_cm-1": 125, "branch_groups": [{"branches": 44, "range_cm-1": [0, 359], "kinetic_energy_percent": {"O": 51, "Ca": 27, "Ru": 22}}, {"branches": 12, "range_cm-1": [380, 498], "kinetic_energy_percent": {"O": 92}}, {"branches": 16, "range_cm-1": [623, 829], "kinetic_energy_percent": {"O": 90}}], "zero_point_energy_meV_per_atom": 66.7, "vibrational_free_energy_meV_per_atom": {"50 K": 66, "100 K": 65, "200 K": 55, "298 K": 37, "600 K": -52, "1000 K": -226}, "vibrational_entropy_J_per_K_mol_atoms": {"50 K": 1.6, "100 K": 5.5, "200 K": 13.7, "298 K": 20.6, "600 K": 35.4, "1000 K": 47.6}, "isochoric_heat_capacity_J_per_K_mol_atoms": {"50 K": 3.2, "100 K": 8.4, "200 K": 15.3, "298 K": 19.0, "600 K": 23.0, "1000 K": 24.2}, "isochoric_specific_heat_at_298_K_J_per_g_K": 0.556, "mean_on_site_force_constant_N_per_m": {"Ca": 108, "Ru": 643, "O": 217}, "rms_displacement_along_one_axis_at_298_K_Å": {"Ca": 0.103, "Ru": 0.087, "O": 0.111}, "rms_displacement_along_one_axis_at_0_K_Å": {"Ca": 0.051, "Ru": 0.036, "O": 0.062}, "rms_displacement_by_axis_at_298_K_Å": {"Ca": {"a": 0.094, "b": 0.104, "c": 0.109}, "Ru": {"a": 0.09, "b": 0.09, "c": 0.079}, "O": {"a": 0.112, "b": 0.11, "c": 0.111}}}, "structure": {"cell": {"a": 5.239, "b": 12.071, "c": 4.989}, "sites": [["Ca", "4c", 0, 0.1454, 0.25], ["Ru", "4c", 0, 0.4151, 0.25], ["O", "8d", 0.2172, 0.4659, 0.514], ["O", "8d", 0.1938, 0.3124, 0.0898]], "relaxed_in": "r²SCAN", "starting_structure": "a calculated one from the Open Quantum Materials Database"}, "ground_state": {"method": "r²SCAN", "program": "dft", "energy_above_hull_meV_per_atom": 3, "magnetic_order": "antiferromagnetic"}, "notes_on_the_results": {"notes": ["The optical frequencies at Γ are without the shift of the longitudinal modes, which takes none above the highest.", "The zone's boundary is listed only where a wave doubles the cell. The softest mode there has 44% of its kinetic energy on Ru, 30% on O and 25% on Ca, and moves the atoms mostly along a.", "The forces are those of its calculated antiferromagnetic order at 0 K.", "The remaining notes are on the crystal's structure and ground state.", "Without a U, the gap in r²SCAN of a compound with moments on an open d shell can be several times too narrow.", "The ground state leaves out spin–orbit coupling, which is strong on Ru, and can change or remove the moments, and with them the order and any gap."]}, "run_times": {"this_property": ["r²SCAN single point, 85 runs (spin-polarised): from 51 s (24 atoms, 192 k-points) to 4.2 min (48 atoms, 96 k-points) on 16 vCPUs, summing to 4.0 h.", "PBEsol+U single point, 4 runs (24 atoms, spin-polarised): from 20 s (18 k-points, light settings) to 28 s (32 k-points) on 4 vCPUs (AMD EPYC), summing to 96 s.", "PBEsol+U single point, 2 runs (24 atoms, spin-polarised): 27 s (128 k-points) and 28 s (144 k-points) on 16 vCPUs (AMD EPYC).", "PBEsol+U search for the lowest filling of the orbitals, 2 runs (24 atoms, 8 k-points, spin-polarised, light settings): 12 s each on 4 vCPUs (AMD EPYC).", "PBEsol+U relaxation (24 atoms, 60 k-points, spin-polarised, 8 steps): 40 s on 16 vCPUs (AMD EPYC).", "PBEsol+U single point with band energies, 3 runs (24 atoms, 144 k-points, spin-polarised): from 27 s (bands at 10 k-points) to 58 s (bands at 103 k-points) on 16 vCPUs (AMD EPYC), summing to 2.1 min.", "PBEsol+U DFPT permittivity and Born charges with their ground state (24 atoms, 144 k-points, 384-point k-mesh for the field's response in a reduced basis, spin-polarised): 5.5 min on 32 vCPUs (AMD EPYC).", "phonopy, phonon spectrum and thermal properties from given force constants (24 atoms): 10 s on 4 vCPUs (Intel Xeon).", "phonopy, phonon density of states from given force constants (24 atoms): 2 s on 4 vCPUs (Intel Xeon).", "phonopy, phonon dispersion from given force constants (24 atoms): 2 s on 4 vCPUs (Intel Xeon).", "Together these used 68 vCPU-hours."]}}